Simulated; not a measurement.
{"formula": "YBiO4", "space_group": "P2/c", "property": "point defect", "of": {"defect": "Y vacancy"}, "method": {"name": "HSE06 supercell at one k-point, with the atoms held where r²SCAN left them after a search in PBEsol, and corrected for its size", "program": "VASP 6.6.1, with our DFT code for the band gap and the permittivities, and pydefect 0.10.1 for the correction"}, "notes": ["Charges from +3 to −3 were calculated, in a supercell of 72 atoms whose images lie 9.6 Å apart. There, at one mean-value k-point, away from Γ, VASP relaxed 52 defect structures with PBEsol, and then, with r²SCAN, the best at each charge that the defect held. A relaxation stops, often at its first step in the second functional, once it is predicted to gain under 4 meV more in the first or 8 meV in the second, and that gain is counted. One that runs out of steps may have up to 50 meV left. The size correction (after Kumagai and Oba) uses a static permittivity of 18 to 32 by axis.", "Only the nearest neighbours are listed, so longer bonds may be left out.", "The remaining notes are on the crystal's structure and ground state.", "The gap in r²SCAN is typically 20 to 30% too narrow, by our tests."], "caution": "Some of these results are doubtful; see the notes after them.", "values": {"host_band_gap_eV": 2.16, "stable_charges": null, "transition_levels": [{"charges": "+3/+2", "above_valence_band_eV": 0.74, "below_conduction_band_eV": 1.42}, {"charges": "+2/+1", "above_valence_band_eV": 0.99, "below_conduction_band_eV": 1.17}, {"charges": "+1/-1", "above_valence_band_eV": null, "below_conduction_band_eV": null}, {"charges": "-1/-3", "above_valence_band_eV": 1.93, "below_conduction_band_eV": 0.23}]}, "structure": {"cell": {"a": 5.251, "b": 5.509, "c": 5.469, "beta": 94.39}, "sites": [["Y", "2e", 0, 0.2341, 0.25], ["Bi", "2f", 0.5, 0.7147, 0.25], ["O", "4g", 0.2442, 0.0593, 0.5709], ["O", "4g", 0.2529, 0.4508, 0.9779]], "relaxed_in": "r²SCAN", "starting_structure": "a calculated one, made by putting other elements into a structure from the Materials Project or the Crystallography Open Database and relaxing it with the learned potential PET-OMat"}, "ground_state": {"method": "r²SCAN", "program": "our DFT code", "energy_above_hull_meV_per_atom": 0, "magnetic_order": "none"}, "notes_on_the_results": {"notes": ["VASP then ran HSE06 on six of the defect's structures and on the perfect cell, with the atoms held. Those are the states that were stable in r²SCAN or might become so, and the hybrid hasn't tested any other charge. The valence-band top is the perfect cell's highest level, moved by r²SCAN's step from its k-point to the true top, and the gap of 2.2 eV is HSE06's by our DFT code. These values leave out spin–orbit coupling, which widens the ground state's gap by 0.03 eV.", "As the Fermi level rises through the gap, the defect's charge seems to go from +3 to +2, then +1, then −1, then −3. (+3/+2) lies 0.74 eV above the valence-band top and 1.42 eV below the conduction-band bottom. (+2/+1) lies 0.99 eV above the valence-band top and 1.17 eV below the conduction-band bottom. (+1/−1) isn't settled: at a charge of 0, the search for a trapped electron found only one that has at most a quarter of its orbital on any one atom, and whose depth this method can't give. Such a carrier can still be a small polaron that one atom shares with its neighbours. By r²SCAN or r²SCAN+rVV10, with the self-interaction taken out, most that we examined had over two thirds of their orbital on seven atoms. Whatever that state's energy, the charges +1 and −1 cross 1.40 eV above the valence-band top and 0.76 eV below the conduction-band bottom, so the donor level is at least that deep. The charge of −1 may not be stable at all, since the state at a charge of 0 may lie lower. (−1/−3) lies 1.93 eV above the valence-band top and 0.23 eV below the conduction-band bottom. It takes more than one electron at once, but there the charge −2 lies 0.07 eV higher, so near that a negative U isn't shown.", "Counting from the valence-band top, the study from r²SCAN's energies, in the same gap, has (+3/+2) at 0.74 eV; (+2/+1) at 0.99 eV; (+1/−1) unsettled at 1.40 eV; (−1/−3) at 1.98 eV.", "At a charge of −3, its 8 nearest O (at first 2.30 to 2.47 Å away) move about 0.25 Å outwards. At a charge of −1, one O atom nearby moves 1.2 Å, and then has 1 O at 1.40 Å. At a charge of +1, one O atom nearby moves 2.0 Å, and then has 2 O at 1.45 Å. At a charge of +2, with one unpaired electron and 75% of the atoms' spin on two O, one O atom nearby moves 2.0 Å, into the empty site, and then has 2 O at 1.37 Å. At a charge of +3, one O atom nearby moves 2.0 Å, and then has 2 O at 1.43 Å, while one other O atom moves 1.2 Å, and 5 atoms have between them formed 3 O–O bonds of 1.43 Å.", "At a charge of +2, HSE06 leaves a force of 2.1 eV/Å, net of any in the perfect cell, on an atom, so that state might gain up to some tenths of an eV by relaxing.", "At a charge of −1 or above, the vacancy's holes can bond the anions around it in many ways. So further starting structures brought those anions together, or moved one towards the empty site. The most promising new structures, if any, were also relaxed in r²SCAN, and count where it finds them clearly lower. A still lower one isn't ruled out. That near the conduction-band bottom, and at so high a charge, (−1/−3) may not lie in the gap at all, given the error of the correction for the cell's size.", "The study in r²SCAN has these doubts, which the hybrid hasn't tested. With the Fermi level at the valence-band top, Bi on Y's site and a distant vacancy of Bi together cost 3.8 eV less, so there this vacancy may turn into such a pair."], "on_the_method": {"known_error": "This sort of defect wasn't checked systematically, but donors' levels deeper than 0.1 eV were 0.3 eV from measured ones on average, and anion vacancies' 0.5 eV."}}, "run_times": {"this_property": ["Our DFT code, r²SCAN single point (12 atoms, 60 k-points): 5 s on 4 vCPUs (Intel Xeon 6975P-C).", "Our DFT code, HSE06 single point with band energies (12 atoms, 90 k-points, bands at 1 k-point): 70 s on 16 vCPUs (AMD EPYC).", "Our DFT code, r²SCAN single point with band energies (12 atoms, 126 k-points, bands at 4 k-points): 10 s on 4 vCPUs (AMD EPYC).", "Our DFT code, r²SCAN DFPT Γ-point phonons, permittivity and Born charges with their ground state (12 atoms, 150 k-points, further k-points of its own for the field's response): 2.1 min on 16 vCPUs (AMD EPYC).", "pydefect, finite-size charge corrections, 74 runs: 2 to 4 s each on 4 vCPUs, summing to 3.0 min.", "Its runs, timed or not, include those on the perfect crystal, and the semilocal search for the defect's structures."]}}